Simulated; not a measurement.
{"formula": "Ba2Mg3Cd", "space_group": "P6_3/mmc", "property": "relaxed structure and formation energy", "method": {"name": "r²SCAN", "program": "dft", "known_error": "On alloys and other crystals with few anions or none in our tests, it missed measured formation enthalpies by 0.05 eV per atom and volumes by 1.5% on average. Its competing phases and elements may have used any of our builds. Put on one zero, their energies agreed within 0.13 meV per atom in nine of ten, but about one magnetic run in fifty ended in another state."}, "notes": ["A learned potential took the relaxation's first steps, and DFT finished it. No distortion of lower symmetry was looked for, except any that an order of spins or orbitals brings, so the crystal may be unstable against one.", "The hull is built from a list of measured and predicted phases of these elements, in the same method. Most of those were relaxed by a learned potential and then loosely by DFT, which in a few left the potential's cell as it was.", "The states at the Fermi level are averaged over about 0.1 eV.", "The formation energy is relative to bcc Ba, hcp Mg and hcp Cd."], "caution": "Some of these results are doubtful; see the notes after them.", "values": {"formation_energy_eV_per_atom": -0.179, "energy_above_hull_meV_per_atom": 0, "cohesive_energy_eV_per_atom": 1.89, "band_gap_eV": 0.0, "states_at_fermi_level_per_eV_per_atom": 0.8, "unenhanced_sommerfeld_coefficient_mJ_per_K2_per_mol_of_atoms": 1.88, "density_g_per_cm3": 3.95, "volume_Å3_per_atom": 32.26, "magnetic_order": "none", "dimensions_of_bonding": 3, "is_polar": false, "nearest_neighbours_Å": {"Mg–Mg": 3.11, "Mg–Cd": 3.13, "Ba–Mg": 3.69}, "neighbours": {"Ba": "9 Mg (3 at 3.69 and 6 at 3.88 Å), 3 Cd at 3.85 Å and 4 Ba (3 at 3.96 and 1 at 4.05 Å)", "Mg": "4 Mg (2 at 3.11 and 2 at 3.50 Å), 2 Cd at 3.13 Å and 6 Ba (2 at 3.69 and 4 at 3.88 Å) [icosahedron]", "Cd": "6 Mg at 3.13 Å and 6 Ba at 3.85 Å [icosahedron]"}, "lowest_mixture_of_other_formulas": [{"formula": "Ba6Mg23", "space_group": "Fm-3m", "share_of_atoms": 0.439, "formation_energy_eV_per_atom": -0.084, "structure_is_from": "the Materials Project"}, {"formula": "BaCd", "space_group": "Pm-3m", "share_of_atoms": 0.333, "formation_energy_eV_per_atom": -0.346, "structure_is_from": "the Materials Project"}, {"formula": "BaMg2", "space_group": "P6_3/mmc", "share_of_atoms": 0.227, "formation_energy_eV_per_atom": -0.097, "structure_is_from": "the Materials Project"}], "energy_above_that_mixture_meV_per_atom": -5}, "structure": {"cell": {"a": 6.61, "c": 10.232}, "sites": [["Ba", "4f", "1/3", "2/3", 0.0521], ["Mg", "6h", 0.8431, 0.6862, 0.25], ["Cd", "2a", 0, 0, 0]], "relaxed_in": "r²SCAN", "before_relaxation": {"source": "a guess, made by putting other elements into another crystal's structure, and relaxing or resizing it with learned potentials", "space_group": "P6_3/mmc", "cell": {"a": 6.619, "c": 10.353}, "sites": [["Ba", "4f", "1/3", "2/3", 0.0552], ["Mg", "6h", 0.8408, 0.6816, 0.25], ["Cd", "2a", 0, 0, 0]]}}, "notes_on_the_results": {"notes": ["Learned potentials relaxed some other structures of this formula and put them higher, and DFT didn't calculate them, so one may still be lower. The nearest is in space group R-3m, and is estimated to lie about 20 meV per atom higher.", "The relaxed crystal is itself among the listed phases, one built by analogy with a form of Th₂Mg₃Cd.", "No lower state came from starting with parallel or opposed spins."]}, "run_times": {"relaxation_and_ground_state": ["The learned potential PET-MAD, first guess at the structure, which DFT may not use (12 atoms): 11 s on 4 vCPUs (Intel Xeon).", "r²SCAN single point, 9 runs (12 atoms): from 13 s (144 k-points, light settings) to 53 s (48 k-points, spin-polarised) on 4 vCPUs (Intel Xeon), summing to 4.3 min.", "r²SCAN single point, 2 runs (24 atoms, 72 k-points, spin-polarised, light settings): 24 to 36 s each on 16 vCPUs (Intel Xeon).", "r²SCAN relaxation (12 atoms, 144 k-points, 5 steps): 14 s on 16 vCPUs (Intel Xeon).", "r²SCAN single point with band energies (12 atoms, 144 k-points, bands at 74 k-points): 15 s on 16 vCPUs (Intel Xeon).", "Together these used 42 vCPU-minutes."]}}